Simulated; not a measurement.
{"formula": "SrLaPSe", "space_group": "R3m", "property": "spin–orbit splittings at the band edges", "method": {"name": "r²SCAN with spin–orbit coupling", "program": "dft", "known_error": "In our tests on 11 semiconductors with no atom heavier than tellurium, r²SCAN's split-off energies were typically 5% under the measured ones (in Carrier and Wei, arXiv:cond-mat/0403409), while its gaps are usually too narrow, and its spin splittings have had only one test against measurement (Sakano et al., arXiv:1205.3005)."}, "notes": ["The bands, and so the gap, were made self-consistent with spin–orbit coupling, with no atom moved.", "Coordinates of k are in the reciprocal axes of the conventional cell.", "The remaining notes are on the crystal's structure and ground state.", "The gap in r²SCAN+rVV10 is typically 20 to 30% too narrow, by our tests."], "values": {"r²SCAN_gap_without_the_coupling_eV": 1.3, "r²SCAN_gap_with_the_coupling_eV": 1.25, "valence_top_at": "Γ", "conduction_bottom_at": "zone-boundary point k = (0, 0.5, 1)", "valence_split_off_energy_eV": 0.16, "valence_spin_splitting_meV": 0, "valence_spin_splitting_coefficient_α_eV_Å": "under 0.05", "conduction_spin_splitting_meV": 0, "conduction_spin_splitting_coefficient_α_eV_Å": 0.11}, "structure": {"cell": {"a": 4.346, "c": 21.43}, "sites": [["Sr", "3a", 0, 0, 0], ["La", "3a", 0, 0, 0.4901], ["P", "3a", 0, 0, 0.7523], ["Se", "3a", 0, 0, 0.2444]], "relaxed_in": "r²SCAN+rVV10", "starting_structure": "a calculated one from the Alexandria database"}, "ground_state": {"method": "r²SCAN+rVV10", "program": "dft", "energy_above_hull_meV_per_atom": 65, "magnetic_order": "none"}, "notes_on_the_results": {"notes": ["Without the coupling, the valence edge at Γ has three levels within 158 meV. With it, the second pair of levels there lies 60 meV lower than the first, and the third 246 meV lower. That fits one threefold level which the crystal field has split, with a split-off energy of 156 meV, though the levels' orbitals weren't examined.", "Without the coupling, the conduction edge isn't a threefold level that lies clear of the other bands, so it gets no split-off energy.", "Spins at the valence edge: the band's two branches lie within 1 meV of each other. Near Γ they have no splitting that is linear in k, or one with a coefficient under 0.05 eV Å.", "Spins at the conduction edge: the band's two branches lie within 1 meV of each other. Near the zone-boundary point k = (0, 0.5, 1) they part by 2αk, with a linear coefficient α of 0.11 eV Å along [1 0 0] and next to nothing across it. The spins keep mostly to one axis, roughly along [1 3 −1]. Their component along it makes up 98% of their squared length, with each direction of k weighted by its splitting squared. The points that are equivalent to it, or nearly, have other axes, and over them all the share is 44%. Rashba's pattern makes up 53% of the spins' squared length, with the same weights."]}, "run_times": {"this_property": ["r²SCAN single point, 2 runs (4 atoms): 5 s (108 k-points) and 8 s (392 k-points) on 4 vCPUs (AMD EPYC).", "r²SCAN single point with band energies, 2 runs (4 atoms, 108 k-points): 5 s (bands at 8 k-points) and 8 s (bands at 68 k-points) on 4 vCPUs (AMD EPYC).", "r²SCAN+SOC single point with band energies (4 atoms, 108 k-points, with a search for the band edges over many further k-points): 13 s on 16 vCPUs (AMD EPYC).", "Together these used 5.2 vCPU-minutes."]}}